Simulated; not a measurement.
{"formula": "CsNaTiO3", "space_group": "Cmcm", "property": "effective masses", "method": {"name": "r²SCAN without spin–orbit coupling or phonons, as the bare bands' conductivity masses, averaged over each edge's carriers at 300 K", "program": "The DFT code and BoltzTraP2 26.3.1", "known_error": "In our tests against HSE06 with spin–orbit coupling, r²SCAN's mean masses were 8% off for the electrons of 12 semiconductors and 13% off for the holes of nine, which were mostly too light."}, "notes": ["A carrier's mass is the harmonic mean over directions.", "The distance to the next band is the least at one k-point, among the states within 0.1 eV of the edge.", "Coordinates of k are in the reciprocal axes of the conventional cell.", "The remaining notes are on the crystal's structure and ground state.", "In a wide-gap oxide of Ti, V, Nb, Ta, Mo or W, the gap in r²SCAN is typically 0 to 15% below the measured edge of absorption, by our tests."], "structure": {"cell": {"a": 6.007, "b": 11.207, "c": 5.627}, "sites": [["Cs", "4c", 0, 0.2317, 0.25], ["Na", "4c", 0, 0.9265, 0.25], ["Ti", "4c", 0, 0.5484, 0.25], ["O", "4c", 0, 0.7045, 0.25], ["O", "8e", 0.2885, 0, 0]], "relaxed_in": "r²SCAN", "starting_structure": "a calculated one from the Materials Project"}, "values": {"electron_mass_mₑ": 2.1, "electron_masses_by_direction_mₑ": {"along c": 1.2, "along a": 2.4, "along b": 6.1}, "electron_density_of_states_mass_mₑ": 2.2, "effective_density_of_conduction_states_at_300_K_per_cm3": 8.4e+19, "conduction_bottom_at": "Γ", "distance_to_the_next_conduction_band_eV": 0.65, "hole_mass_mₑ": 2.2, "hole_masses_by_direction_mₑ": {"along c": 0.79, "along b": 22, "along a": 41}, "hole_density_of_states_mass_mₑ": 6.3, "effective_density_of_valence_states_at_300_K_per_cm3": 4e+20, "valence_top_at": "zone-boundary point k = (0, 1, 0)", "distance_to_the_next_valence_band_eV": 0.04}, "ground_state": {"method": "r²SCAN", "program": "dft", "energy_above_hull_meV_per_atom": 0, "magnetic_order": "none"}, "run_times": {"this_property": ["r²SCAN single point with band energies, 2 runs (12 atoms, 48 k-points): 10 s (bands at 60 k-points) and 10 s (bands at 14 k-points) on 4 vCPUs (AMD EPYC).", "r²SCAN single point with band energies, 4 runs (12 atoms, 48 k-points): from 10 s (bands at 279 k-points) to 12 s (bands at 320 k-points) on 16 vCPUs (AMD EPYC), summing to 43 s.", "BoltzTraP2, band interpolation and Boltzmann transport (12 atoms, 7 bands, 570 irreducible k-points): 28 s on 4 vCPUs (AMD EPYC).", "Together these used 15 vCPU-minutes."]}}